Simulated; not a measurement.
{"formula": "GaS", "space_group": "P-6m2", "property": "refractive index and optical absorption", "method": {"name": "r²SCAN+rVV10 by independent particles, moved to HSE06's gap, without excitons, local fields, phonons or spin–orbit coupling", "program": "dft", "known_error": "In our tests on 54 crystals with direct gaps over 1.2 eV, it missed the refractive index measured below the gap by 3% on average, while Abbe numbers were about a quarter too high, and absorption near the edge was often only half the measured."}, "notes": ["Local fields would lower the index and the absorption most for light polarised perpendicular to its layers. In our tests on four layered semiconductors, that index less the one within the layers was 0.2 to 0.6 too high, so a large birefringence may be half the real one, and a small one many times too small or of the wrong sign.", "The onsets share the error of HSE06's gap. In our tests on 150 semiconductors to which it gave 1 to 4 eV, HSE06 missed the measured gap by 0.3 eV on average, and was up to about 1 eV too narrow in ionic ones.", "The remaining notes are on the crystal's structure and ground state.", "The gap in r²SCAN+rVV10 is typically 20 to 30% too narrow, by our tests."], "structure": {"cell": {"a": 3.58, "c": 15.522}, "sites": [["Ga", "2g", 0, 0, 0.0785], ["Ga", "2h", "1/3", "2/3", 0.4215], ["S", "2g", 0, 0, 0.3525], ["S", "2i", "2/3", "1/3", 0.1475]], "relaxed_in": "r²SCAN+rVV10", "starting_structure": "a calculated one from the Alexandria database"}, "values": {"refractive_index_at_long_wavelengths": 2.49, "electronic_permittivity": 6.2, "refractive_index_at_589_nm": 2.63, "refractive_index_at_589_nm_by_polarisation": {"across c": 2.64, "along c": 2.62}, "birefringence_at_long_wavelengths": 0.046, "birefringence_at_589_nm": 0.02, "abbe_number": null, "onset_of_direct_absorption_at_1_per_μm_eV": 2.92, "onset_above_band_gap_eV": 0.52, "onset_of_direct_absorption_at_10_per_μm_eV": 3.99, "direct_absorption_at_589_nm_per_μm": 0, "efficiency_of_an_ideal_solar_cell_0.5_μm_thick_by_direct_absorption_percent": 4.6}, "measured": ["Measured on GaS (beta, hexagonal layered, P63/mmc): electronic permittivity 6.54 (single crystal, in the basal plane, 300 K, refractive index dispersion from transmission and reflection).", "Measured on GaS (P63/mmc): electronic permittivity 7.2 (in the basal plane, at 295 K, by far-infrared transmission, on a single crystal).", "Measured on GaS (hexagonal, P63/mmc): electronic permittivity 6.7 (in the basal plane).", "Measured on GaS (P63/mmc): refractive index 2.715 (at 633 nm).", "Measured on GaS (beta, hexagonal layered, P63/mmc): refractive index 2.65 (single crystal, at 1000 nm, in the basal plane, 300 K, optical transmission and reflection).", "Measured on GaS (beta, hexagonal layered, P63/mmc): refractive index 2.79 (single crystal, at 570 nm, in the basal plane, 300 K, optical transmission and reflection)."], "ground_state": {"method": "r²SCAN+rVV10", "program": "dft", "energy_above_hull_meV_per_atom": 0, "magnetic_order": "none"}, "notes_on_the_results": {"notes": ["Every transition is moved up by 0.52 eV, which makes the least direct gap 2.73 eV, as in HSE06. The band gap in HSE06 is 2.40 eV, and without phonons nothing is absorbed between the two.", "The transition across r²SCAN+rVV10's least direct gap, at Γ, is allowed: its Kane energy 2|p|²/m is 2.63 eV, as a mean over polarisations (0.00 across c and 7.9 along c).", "Some polarisation reaches 1 per μm at 2.76 eV, and at 3.73 eV all of them do, a spread of 0.98 eV. By axis, it is first reached at 3.73 eV across c and 2.76 eV along c.", "Up to 10 eV, the mean ε₂, smoothed, has peaks of 9.4 at 4.8 eV, 16 at 6.2 eV and 8.7 at 8.2 eV.", "The mean index rises by 0.1179 from 656 to 486 nm, for an Abbe number of 13.8, which doesn't count, since the crystal absorbs at or near those wavelengths.", "Sunlight (AM1.5G) offers 7.6 mA/cm² above the band gap of 2.40 eV, of which a film 500 nm thick on a mirror, with no reflection at its front, absorbs 2.4 by direct transitions. With only the radiative loss of a perfect absorber with that gap, a film's efficiency would be 4.6%. With so indirect a gap a real film also absorbs with a phonon's help, as silicon does, and could be far more efficient."]}, "run_times": {"this_property": ["HSE06 single point with band energies (8 atoms, 98 k-points, bands at 6 k-points): 27 s on 16 vCPUs (AMD EPYC).", "r²SCAN+rVV10 single point with independent-particle optics, 2 runs (8 atoms, 128 k-points): 16 s (1 k-point for the optics, 14 empty bands) and 3.4 min (34 empty bands) on 4 vCPUs (AMD EPYC).", "Together these used 22 vCPU-minutes."]}}